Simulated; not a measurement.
{"formula": "K3Cu2O4", "space_group": "Cmcm", "property": "electric field gradients and quadrupole couplings", "method": {"name": "r²SCAN", "program": "dft", "known_error": "In our tests on 74 crystals, none a known magnet or with a U, 83 quadrupole couplings lay typically 10% from the measured ones, but small ones can be far off, and in four salts with nearly degenerate d orbitals Fe's Mössbauer splittings were mostly 1.6 to 3 times too large."}, "notes": ["The gradients are for atoms at rest. Vzz is the tensor's principal value of largest size. A coupling is the size of eQVzz/h, for the isotope's tabulated quadrupole moment Q (Stone, IAEA, INDC(NDS)-0833, 2021). A site's number counts its element's sites in the structure's order.", "The gradients are those of the magnetic state, whose order, uneven filling of the orbitals or slight distortion can give a site a gradient or an asymmetry that the structure's symmetry forbids. Where it makes a site's atoms differ, the largest is given. An NQR line leaves out the hyperfine field of that order, which would split it.", "The remaining notes are on the crystal's structure and ground state.", "r²SCAN can choose the wrong magnetic order, or give one to a crystal that really has none."], "caution": "Some of these results are doubtful; see the notes after them.", "values": {"sites": {"K1": {"Vzz_1e21_V_per_m2": -1.96, "asymmetry": 0.64, "isotope": "39K", "quadrupole_coupling_size_MHz": 2.86, "highest_NQR_line_MHz": 1.53}, "K2": {"Vzz_1e21_V_per_m2": 3.54, "asymmetry": 0.26, "isotope": "39K", "quadrupole_coupling_size_MHz": 5.17, "highest_NQR_line_MHz": 2.61}, "Cu1": {"Vzz_1e21_V_per_m2": -7.78, "asymmetry": 0.14, "Vzz_axis": "at 88° to its shortest bond (to O)", "isotope": "63Cu", "quadrupole_coupling_size_MHz": 41.4, "highest_NQR_line_MHz": 20.8}, "Cu2": {"Vzz_1e21_V_per_m2": -1.92, "asymmetry": 0.43, "Vzz_axis": "along c", "isotope": "63Cu", "quadrupole_coupling_size_MHz": 10.2, "highest_NQR_line_MHz": 5.27}, "O": {"Vzz_1e21_V_per_m2": 8.75, "asymmetry": 0.82, "isotope": "17O", "quadrupole_coupling_size_MHz": 5.42, "highest_NQR_line_MHz": 1.48}}}, "structure": {"cell": {"a": 6.084, "b": 8.984, "c": 10.823}, "sites": [["K", "4c", 0, 0.304, 0.25], ["K", "8f", 0, 0.3474, 0.5678], ["Cu", "4a", 0, 0, 0], ["Cu", "4c", 0, 0.9361, 0.25], ["O", "16h", 0.2047, 0.0641, 0.6128]], "relaxed_in": "r²SCAN", "starting_structure": "a calculated one from the Materials Project"}, "ground_state": {"method": "r²SCAN", "program": "dft", "energy_above_hull_meV_per_atom": 0, "magnetic_order": "antiferromagnetic"}, "notes_on_the_results": {"notes": ["By Löwdin's projections, Cu1's d orbitals hold 9.17 electrons, and dxy + dx²−y² − (dxz + dyz)/2 − dz² is −0.65, with z along the axis of Vzz; Cu2's d orbitals hold 9.33 electrons, and dxy + dx²−y² − (dxz + dyz)/2 − dz² is +0.26, with z along the axis of Vzz. These counts move charge from anions to cations, so they compare only between sites with like neighbours, and to about 0.03 electron. A positive imbalance makes Vzz more positive, but uneven p orbitals, which aren't counted, often outweigh it.", "Where the asymmetry is near 1, Vzz's sign and axis say little.", "The remaining notes are on the crystal's structure and ground state.", "Without a U, the gap in r²SCAN of a compound with moments on an open d shell can be several times too narrow."]}, "run_times": {"this_property": ["r²SCAN single point with electric field gradients (36 atoms, 72 k-points, spin-polarised): 83 s on 16 vCPUs (AMD EPYC).", "r²SCAN single point (36 atoms, 72 k-points, spin-polarised): 1.7 min on 16 vCPUs (AMD EPYC).", "Together these used 49 vCPU-minutes."]}}